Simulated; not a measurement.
{"kind": "a ferroelectric domain wall in a random alloy", "material": "Al₀.₉₁₇Y₀.₀₈₃N", "phase": "wurtzite (P6₃mc), whose non-polar parent has flat hexagonal layers. That phase is assumed, and needn't be the stable one, nor switch in practice", "condition": "on its own relaxed lattice", "wall": "180° wall on (21-30), an IDB* with a kink every 2½ cells, whose step moves those kinks", "method": "Plane-wave PAW DFT at 0 K, with no applied field and no zero-point energy, in the DFT code, whose builds are named with the runs below. The main method is r²SCAN+rVV10, on whose forces the structures were relaxed. The periodic cell has 216 sites and two walls, and is 28 Å long. It holds one random arrangement (number 1), with the guests spread evenly over the planes, and its lattice is the single domain's, relaxed in the host's shape. The wall's energy is the mean of four walls, from two cells in which the domains have changed places, so that the alloy's local preference for either domain cancels. One wall was then put at four places, 1.0 Å apart, which climbing elastic bands join. The learned potential PET-MAD proposed starts and steps. It relaxed 6 shaken copies of each single domain, 11 of each place of the wall and several starting paths for each band, and DFT tried the lowest. A copy of a single domain in which a row had reversed wasn't counted, though in a rich alloy one can be lower. The values in r²SCAN, PBEsol, LDA and HSE06 are single points on the main method's structures, stretched as each one's lattice of the pure host is, which tend to agree better than separate relaxations would. In a rich alloy the pure host's stretch leaves the other methods under stress. The DFT code's energies are on a shifted 2×2×1 k-mesh, at a cutoff of 540 eV (510 in HSE06). Its search for lower electronic states was on for each of those points, which were closed shells, without spin. Each step reverses only two columns, so its barrier goes by the few cations in those, and no mean is given.", "numerical_checks": "One arrangement in a small cell is only a sample. Along one series of AlScN the wall's energy strayed from a smooth trend by up to about 20%. Barriers hold only for the cell that is named, since in AlN eight lone defects' effects on one changed by 100% of their mean size, on average, in a cell of twice the area.", "series": ["The 180° wall on (21-30), an IDB* with a kink every 2½ cells, whose step moves those kinks, in AlN alloyed with Y, in arrangement 1, changing the share of its Al that is replaced", "The 180° wall on (21-30), an IDB* with a kink every 2½ cells, whose step moves those kinks, in AlN with about 8% of its Al replaced, in arrangement 1, changing the guests"], "lab_check": "No measured barrier or binding energy was found, nor any directly measured wall energy, so those are unchecked. The main method met five of six marks on walls' structure and gap, which were set beforehand. At GaN's (10-10) wall one domain's Ga layers lie 7.5 pm along c from the other's N layers, against a measured 8 ± 1 (7% less), and the wall expands by 4.7 pm, against 0 ± 4, which is the miss (1.7% of the planes' spacing; Labat et al., doi:10.1021/acsnano.5b03857). That plane is lower than (11-20), as is seen. The gap there is unchanged within 0.4%, where luminescence suggests a fall of 0.55% (arXiv:1607.04036). That met its mark only barely, so small changes of a gap shouldn't be trusted. In GaN with 31% Sc, the steps between facing columns are 2% larger for the metals, and 15% smaller for N, than those imaged in a film that its authors modelled at that share (arXiv:2312.08645).", "wall_energy_mJ_per_m2": {"r²SCAN+rVV10": 268, "r²SCAN": 257, "PBEsol": 255, "LDA": 270, "HSE06": 253}, "agreement": "The methods agree on the sign of the wall's energy, and span 6% of the largest value.", "frame": "The wall lies in the xy plane, with the domain A above it and B below, and a step moves it upwards, so that B grows. From the non-polar parent, A's cations are shifted against its anions towards +x, and B's towards −x, and at a 90° wall both towards +z as well. A row is a line of atoms along x.", "steps": [{"band": 1, "cations_in_the_rows_that_reverse": {"Al": 3, "Y": 1}, "barrier_upwards_and_downwards_eV": {"r²SCAN+rVV10": [1.01, 0.771], "r²SCAN": [1.022, 0.783], "PBEsol": [0.909, 0.71], "LDA": [0.944, 0.735], "HSE06": [1.002, 0.771]}}, {"band": 2, "cations_in_the_rows_that_reverse": {"Al": 3, "Y": 1}, "barrier_upwards_and_downwards_eV": {"r²SCAN+rVV10": [0.754, 1.007], "r²SCAN": [0.763, 1.02], "PBEsol": [0.693, 0.916], "LDA": [0.721, 0.946], "HSE06": [0.752, 1.012]}}, {"band": 3, "cations_in_the_rows_that_reverse": {"Al": 4}, "barrier_upwards_and_downwards_eV": {"r²SCAN+rVV10": [1.137, 0.992], "r²SCAN": [1.12, 0.985], "PBEsol": [1.044, 0.893], "LDA": [1.091, 0.936], "HSE06": [1.11, 0.96]}}], "in_r²SCAN+rVV10": {"lattice_Å": {"a": 3.161, "c": 5.038}, "shift_between_the_domains_as_a_share_of_the_pure_host's": 1.002, "wall's_area_in_the_cell_Å2": 84.3, "pure_host's_wall_energy_mJ_per_m2": 292, "bonds_and_charges": {"about": "An ion's neighbours are the counter-ions within 1.27 times the mean of its three shortest bonds.", "in_a_single_domain": {"Al": {"ions_by_number_of_neighbours": {"4": 99}, "shortest_mean_longest_bond_Å": [1.82, 1.901, 2.008], "least_and_most_Bader_charge": [2.49, 2.5]}, "N": {"least_and_most_Bader_charge": [-2.5, -2.18]}, "Y": {"ions_by_number_of_neighbours": {"4": 9}, "shortest_mean_longest_bond_Å": [2.125, 2.185, 2.247], "least_and_most_Bader_charge": [1.95, 1.99]}}, "within_2.9_Å_of_the_walls": {"Al": {"ions_by_number_of_neighbours": {"4": 43}, "shortest_mean_longest_bond_Å": [1.8, 1.897, 2.032], "least_and_most_Bader_charge": [2.49, 2.5]}, "N": {"least_and_most_Bader_charge": [-2.51, -2.18]}, "Y": {"ions_by_number_of_neighbours": {"4": 4, "5": 1}, "shortest_mean_longest_bond_Å": [2.114, 2.212, 2.738], "least_and_most_Bader_charge": [1.96, 1.99]}}}}, "gap_on_the_k-mesh,_which_misses_Γ,_in_a_single_domain_and_with_the_walls_eV": {"r²SCAN+rVV10": [4.78, 4.26], "HSE06": [5.6, 5.12]}, "structure_in_r²SCAN+rVV10": {"about": "The atoms within 2.9 Å of the plane where the domains were joined, in Å.", "cell": [[10.076, 0.0, 0.0], [0.0, 8.362, 0.0], [-0.019, 2.932, 28.023]], "atoms": ["Al -0.374 2.384 -2.780", "N 2.715 2.349 -2.879", "N 7.814 2.405 -2.816", "Al 2.116 4.076 -2.512", "N 0.192 4.179 -2.437", "Al 7.147 4.140 -2.420", "N 5.259 4.135 -2.454", "Al -0.516 7.767 -1.726", "N 2.917 8.017 -1.823", "Al 4.749 7.785 -1.894", "N 7.672 7.750 -1.774", "Al 2.129 1.252 -1.474", "N 0.198 1.167 -1.421", "Al 7.199 1.193 -1.511", "N 5.349 1.148 -1.759", "Al -0.459 4.793 -0.741", "N 2.742 4.528 -0.837", "Al 4.644 4.770 -0.764", "N 7.681 4.762 -0.728", "Y 2.252 6.596 -0.383", "N -0.030 6.573 -0.354", "Al 7.148 6.541 -0.421", "N 5.146 6.591 -0.408", "Al 0.271 1.786 0.391", "N 2.295 1.745 0.386", "Y 5.032 1.713 0.322", "N 7.314 1.760 0.303", "Al 2.740 3.530 0.735", "N -0.330 3.546 0.693", "Al 7.823 3.511 0.702", "N 4.654 3.789 0.831", "Al 0.104 7.197 1.455", "N 1.951 7.353 1.581", "Al 5.364 7.104 1.483", "N 7.279 7.165 1.356", "Al 2.696 0.599 1.897", "N -0.370 0.641 1.768", "Al 7.817 0.597 1.690", "N 4.569 0.354 1.987", "Al 0.169 4.107 2.434", "N 2.028 3.905 2.410", "Al 5.379 4.161 2.488", "N 7.280 4.139 2.426", "N -0.333 5.938 2.829", "Al 7.799 5.970 2.741", "N 4.937 5.923 2.850"]}, "run_times": ["r²SCAN+rVV10 relaxation of the unit cell, with starts or steps proposed by the learned potential PET-MAD, and its Berry phases (4 atoms): 26 s on 8 vCPUs (AMD EPYC).", "r²SCAN+rVV10 relaxations and elastic bands of a clean wall in the DFT code, with starts or steps proposed by the learned potential PET-MAD (108 atoms): 710 s on 8 vCPUs (AMD EPYC).", "r²SCAN+rVV10 single points, with a search for lower electronic states (108 atoms): 142 s on 8 vCPUs (AMD EPYC).", "r²SCAN+rVV10 relaxations of the alloy's two single domains, in the DFT code, with starts or steps proposed by the learned potential PET-MAD (216 atoms): 275 s on 8 vCPUs (AMD EPYC).", "r²SCAN+rVV10 relaxations of the alloy with the wall at one place, in the DFT code, with starts or steps proposed by the learned potential PET-MAD, 5 runs (216 atoms): 168 to 259 s each on 8 vCPUs (AMD EPYC).", "r²SCAN+rVV10 elastic bands of one step of the wall, in the DFT code, with starts or steps proposed by the learned potential PET-MAD, 3 runs (216 atoms): 817 to 1,552 s each on 8 vCPUs (AMD EPYC).", "r²SCAN+rVV10 single points, with a search for lower electronic states (216 atoms): 789 s on 16 vCPUs (AMD EPYC).", "r²SCAN relaxation of the unit cell, with starts or steps proposed by the learned potential PET-MAD, and its Berry phases (4 atoms): 22 s on 8 vCPUs (AMD EPYC).", "r²SCAN single points, with a search for lower electronic states (216 atoms): 955 s on 16 vCPUs (AMD EPYC).", "PBEsol relaxation of the unit cell, with starts or steps proposed by the learned potential PET-MAD, and its Berry phases (4 atoms): 20 s on 8 vCPUs (AMD EPYC).", "PBEsol single points, with a search for lower electronic states (216 atoms): 274 s on 8 vCPUs (AMD EPYC).", "LDA relaxation of the unit cell, with starts or steps proposed by the learned potential PET-MAD, and its Berry phases (4 atoms): 17 s on 8 vCPUs (AMD EPYC).", "LDA single points, with a search for lower electronic states (216 atoms): 219 s on 16 vCPUs (AMD EPYC).", "HSE06 relaxation of the unit cell, with starts or steps proposed by the learned potential PET-MAD (4 atoms): 19 s on 8 vCPUs (AMD EPYC).", "HSE06 single points, with a search for lower electronic states (216 atoms): 118 s on one H200."]}